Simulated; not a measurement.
{"material": "ScZn12", "space_group": "I4/mmm (139)", "method": "Plane-wave PAW DFT in our DFT code, on a perfect, fully ordered crystal, which may really be disordered, or stable only at another pressure or temperature. The main method, r²SCAN, relaxed it at 0 K within its space group, and searched its primitive cell for a lower electronic or magnetic state. Its Fermi surface is in r²SCAN, PBEsol, LAK (the meta-GGA of Lebeda, Aschebrock and Kümmel) and HSE06, all from that structure and any moments, with no further search. Spin–orbit coupling is left out unless it's named. The interpolated bands were cut into sheets at a row of energies, for a thermal mean at 295 K, and Chambers's formula was summed over the electrons' semiclassical orbits on them, without magnetic breakdown. Except in any section on phonons, the scattering isn't calculated. Every state is assumed to have either the same mean free path λ or the same relaxation time, whose size then cancels from the weak-field Hall coefficient. In r²SCAN, PBEsol, LAK and HSE06 the sheets are the program's coarser ones, since the run with the usual ones failed. The Hall tensors for assumed scattering in r²SCAN, PBEsol, LAK and HSE06, at 295 K, and any bands' parts of them, come instead from further runs, in which our own code summed the weak-field limit of Chambers's formula over the sheets' triangles, with no orbits. Those sheets were cut at the usual accuracy, though in r²SCAN, PBEsol, LAK and HSE06 without the program's optional refinement.", "definitions": "The Hall tensor R is that of E = (R B) × J, and is negative for electrons. Its mean is a third of its trace. The Hall density is 1/|eR|, from that mean, and counts the carriers only for a single round pocket. ρλ is the resistivity times an equal path, and its mean is that of the mean conductivity. The Hall mobility is the size of the mean R over the mean resistivity, so in an anisotropic metal it mixes directions. It's left out where the anisotropy is extreme, or puts it above the mobility for every choice of axes. The ballistic conductance is per area of the named plane. x lies along a, y in the plane of a and b, and z at right angles to both.", "tests": "Our tests, as shares of a Hall tensor's largest component (or of 0.5e-10 m³/C, if that is more), for assumed scattering: in the main method, finer meshes and sheets moved about 4,000 metals' tensors at 0 K by a median 0.3%, about one in 100 by over 10%, and the worst by 56%. Our own sum over the triangles stands in for the orbits where the usual sheets failed, where ρλ differs over tenfold between directions, or where the tensors at 0 and 295 K lie very far apart. In PBEsol, VASP with BoltzTraP2 repeated 131 cells of up to 8 atoms within a median 2.5% for equal paths and 5% for equal times, though a tenth were over about 20% off, and the worst 73%. The finer settings moved the mean transverse magnetoresistance at 100 T nm by a median 0.3% of itself and up to 20%, where it's over 0.001%. HSE06's k-mesh is twice as coarse as the others', and neither it nor the phonons' meshes were tested.", "lab_check": "Our Hall coefficients missed their lab check, which was fixed beforehand for equal paths. In 15 nonmagnetic compounds at room temperature, two of them silicides and none an aluminide, the main method's differed from the measured ones by a median 59%, with one sign wrong, and 5 of 14 elements' signs were wrong too. For equal times the compounds' differed by 57%, with no sign wrong. With the phonons' own scattering they differed by 39%, with no sign wrong, in the 14 that gave a value. Most of the measurements are of films or were read off figures, and three doubtful ones were left out. Other studies of three of our worst misses, which we looked for only afterwards, differ from those used by up to tenfold and lie nearer to ours, so these figures may overstate our errors up to twofold.", "series": ["The Sc–Zn system: Hall coefficients", "Crystals in I4/mmm with 4+4+4 Zn and 1 X in the primitive cell: Hall coefficients"], "doubts": ["Some of these results are doubtful; see the notes after them."], "with_the_phonons'_scattering": "Its phonons weren't calculated, so its stability is unchecked too.", "Hall_coefficient_at_295_K_for_assumed_scattering_1e-10_m3_C": {"r²SCAN": {"equal_mean_free_paths": {"field along a": -0.889, "field along c": 4.38, "mean": 0.868}, "equal_relaxation_times": {"field along a": -2.68, "field along c": 0.802, "mean": -1.52}}, "PBEsol": {"equal_mean_free_paths": {"field along a": -0.81, "field along c": 4.62, "mean": 0.999}, "equal_relaxation_times": {"field along a": -2.52, "field along c": 0.79, "mean": -1.42}}, "LAK": {"equal_mean_free_paths": {"field along a": -0.965, "field along c": 4.29, "mean": 0.786}, "equal_relaxation_times": {"field along a": -2.78, "field along c": 1.07, "mean": -1.5}}, "HSE06": {"equal_mean_free_paths": {"field along a": -0.94, "field along c": 4.26, "mean": 0.795}, "equal_relaxation_times": {"field along a": -2.73, "field along c": 0.988, "mean": -1.49}}}, "its_mean_for_equal_paths": {"sign": "All 4 methods with a value have it positive, though they share that assumption.", "range_across_methods_1e-10_m3_C": 0.213, "as_percent_of_their_mean_size": 25.0, "equal_times_give_the_opposite_sign_in": ["r²SCAN", "PBEsol", "LAK", "HSE06"]}, "by_band_in_r²SCAN_for_equal_paths": {"about": "The bands near the Fermi level, upwards in energy, but for those with next to no part. Two that a screw axis sticks together on a face of the zone count as one.", "bands": [{"percent_of_the_conductivity": 19.0, "part_of_the_mean_Hall_coefficient_1e-10_m3_C": 2.92}, {"percent_of_the_conductivity": 48.3, "part_of_the_mean_Hall_coefficient_1e-10_m3_C": 2.69}, {"percent_of_the_conductivity": 26.6, "part_of_the_mean_Hall_coefficient_1e-10_m3_C": -4.03}, {"percent_of_the_conductivity": 6.1, "part_of_the_mean_Hall_coefficient_1e-10_m3_C": -0.72}]}, "magnetoresistance": {"about": "The rise of the resistivity in a field, in % and to no finer than 0.001, for equal paths. It depends only on the field times the path. A mean is over fields and currents along x, y and z. These values have no lab check.", "transverse_mean": {"r²SCAN": {"100 T nm": 3.0, "1000 T nm": 73.0}, "PBEsol": {"100 T nm": 3.0, "1000 T nm": 73.0}, "LAK": {"100 T nm": 2.9, "1000 T nm": 72.0}, "HSE06": {"100 T nm": 3.0, "1000 T nm": 73.0}}, "longitudinal_mean": {"r²SCAN": {"100 T nm": 1.9, "1000 T nm": 32.0}, "PBEsol": {"100 T nm": 2.0, "1000 T nm": 32.0}, "LAK": {"100 T nm": 1.8, "1000 T nm": 32.0}, "HSE06": {"100 T nm": 1.9, "1000 T nm": 31.0}}, "in_r²SCAN_at_100_T_nm": {"field along x": {"current along x": 2.7, "current along y": 3.9, "current along z": 2.4}, "field along y": {"current along x": 3.9, "current along y": 2.7, "current along z": 2.4}, "field along z": {"current along x": 2.7, "current along y": 2.7, "current along z": 0.33}}}, "Fermi_surface": {"r²SCAN": {"rho_lambda_1e-16_ohm_m2": {"along a": 19.8, "along c": 10.9, "mean": 15.5}, "mean_speed_1e5_m_s": 10.5, "ballistic_conductance_1e15_S_m2": {"(001)": 0.603, "(100)": 0.393, "(110)": 0.412, "(101)": 0.56, "(111)": 0.532}}, "PBEsol": {"rho_lambda_1e-16_ohm_m2": {"along a": 19.4, "along c": 11.0, "mean": 15.5}, "mean_speed_1e5_m_s": 9.94, "ballistic_conductance_1e15_S_m2": {"(001)": 0.599, "(100)": 0.4, "(110)": 0.418, "(101)": 0.557, "(111)": 0.531}}, "LAK": {"rho_lambda_1e-16_ohm_m2": {"along a": 20.5, "along c": 10.8, "mean": 15.7}, "mean_speed_1e5_m_s": 10.6, "ballistic_conductance_1e15_S_m2": {"(001)": 0.604, "(100)": 0.382, "(110)": 0.402, "(101)": 0.558, "(111)": 0.529}}, "HSE06": {"rho_lambda_1e-16_ohm_m2": {"along a": 20.1, "along c": 10.8, "mean": 15.6}, "mean_speed_1e5_m_s": 11.7, "ballistic_conductance_1e15_S_m2": {"(001)": 0.605, "(100)": 0.387, "(110)": 0.407, "(101)": 0.559, "(111)": 0.531}}}, "at_0_K": {"Hall_coefficient_1e-10_m3_C": {"r²SCAN": {"equal_mean_free_paths": {"field along a": -0.826, "field along c": 4.4, "mean": 0.917}, "equal_relaxation_times": {"field along a": -2.67, "field along c": 0.814, "mean": -1.51}}}, "largest_change_of_a_component_with_finer_meshes_and_sheets_in_r²SCAN": {"equal_mean_free_paths": {"1e-10_m3_C": 0.001, "percent_of_the_largest_component": 0.0}, "equal_relaxation_times": {"1e-10_m3_C": 0.003, "percent_of_the_largest_component": 0.1}}}, "copper_calculated_likewise": {"Hall_coefficient_at_295_K_1e-10_m3_C": {"with_the_phonons'_scattering": {"r²SCAN": -0.399, "PBEsol": -0.389, "RPBE": -0.477}, "equal_mean_free_paths": {"r²SCAN": -0.357, "PBEsol": -0.358, "LAK": -0.35, "HSE06": -0.375}, "equal_relaxation_times": {"r²SCAN": -0.452, "PBEsol": -0.453, "LAK": -0.444, "HSE06": -0.472}}, "transverse_magnetoresistance_at_100_T_nm_percent": {"r²SCAN": 0.027, "PBEsol": 0.027, "LAK": 0.027, "HSE06": 0.028}}, "structure_in_r²SCAN": {"conventional_cell": {"lengths_A": [8.6608, 8.6608, 5.0879], "angles_deg": [90.0, 90.0, 90.0]}, "primitive_vectors_A": [[-4.3304, 4.3304, 2.5439], [4.3304, -4.3304, 2.5439], [4.3304, 4.3304, -2.5439]], "fractional_sites": [["Sc", 0.0, 0.0, 0.0], ["Zn", 0.5, 0.5, 0.5], ["Zn", 0.0, 0.0, 0.5], ["Zn", 0.5, 0.0, 0.0], ["Zn", 0.0, 0.5, 0.0], ["Zn", 0.0, 0.3517, 0.3517], ["Zn", 0.0, 0.6483, 0.6483], ["Zn", 0.3517, 0.0, 0.3517], ["Zn", 0.6483, 0.0, 0.6483], ["Zn", 0.5, 0.2859, 0.7859], ["Zn", 0.5, 0.7141, 0.2141], ["Zn", 0.2859, 0.5, 0.7859], ["Zn", 0.7141, 0.5, 0.2141]]}, "notes_on_the_results": {"doubts": ["The mean Hall coefficient's sign depends on the scattering: r²SCAN's for equal paths is the opposite of that for equal times, and so may be wrong.", "In r²SCAN its bands' parts of the mean Hall coefficient for equal paths nearly cancel, so unequal scattering could change even its sign."]}, "run_times": ["relaxation of the crystal in our DFT code, with no result as it ran out of memory: 277 s on 32 vCPUs (AMD EPYC).", "r²SCAN relaxation of the crystal, with a search for lower electronic states, in our DFT code (13 atoms): 927 s on 60 vCPUs (Intel Xeon).", "r²SCAN Fermi sheets at 295 K, with their orbits in a magnetic field, in our DFT code, in which at least one calculation stopped for want of memory: 186 s on 16 vCPUs (Intel Xeon).", "r²SCAN Fermi sheets at 295 K, with their orbits in a magnetic field, in our DFT code (13 atoms): 152 s on 16 vCPUs (Intel Xeon).", "r²SCAN Fermi sheets at 0 K, with their orbits in a magnetic field, in our DFT code, 2 runs (13 atoms): 51 to 212 s each on 16 vCPUs (AMD EPYC, Intel Xeon).", "PBEsol Fermi sheets at 295 K, with their orbits in a magnetic field, in our DFT code, in which at least one calculation stopped for want of memory: 384 s on 16 vCPUs (Intel Xeon).", "PBEsol Fermi sheets at 295 K, with their orbits in a magnetic field, in our DFT code (13 atoms): 82 s on 16 vCPUs (AMD EPYC 9755).", "LAK Fermi sheets at 295 K, with their orbits in a magnetic field, in our DFT code, in which at least one calculation stopped for want of memory: 253 s on 16 vCPUs (Intel Xeon).", "LAK Fermi sheets at 295 K, with their orbits in a magnetic field, in our DFT code (13 atoms): 97 s on 16 vCPUs (Intel Xeon).", "HSE06 Fermi sheets at 295 K, with their orbits in a magnetic field, in our DFT code, in which at least one calculation stopped for want of memory: 230 s on 16 vCPUs (AMD EPYC).", "HSE06 Fermi sheets at 295 K, with their orbits in a magnetic field, in our DFT code (13 atoms): 134 s on 16 vCPUs (Intel Xeon).", "r²SCAN Fermi sheets at 295 K, for the sum over their triangles, in our DFT code (13 atoms): 69 s on 16 vCPUs (Intel Xeon).", "PBEsol Fermi sheets at 295 K, for the sum over their triangles, in our DFT code (13 atoms): 58 s on 16 vCPUs (AMD EPYC).", "LAK Fermi sheets at 295 K, for the sum over their triangles, in our DFT code (13 atoms): 53 s on 16 vCPUs (AMD EPYC).", "HSE06 Fermi sheets at 295 K, for the sum over their triangles, in our DFT code (13 atoms): 179 s on 16 vCPUs (AMD EPYC)."]}